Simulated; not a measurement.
{"formula": "NaPdHg", "space_group": "Imma", "property": "orbital make-up of the electronic states", "method": {"name": "r²SCAN, with Löwdin's projections of the states", "program": "our DFT code", "known_error": "In our tests on 61 crystals, our DFT code and VASP agreed within 0.05 eV on a centre and 1 point on a share nine times in ten, but another choice of orbitals often changes a share by 10 to 60% of itself, and typically moves a centre by 0.1 eV, or by 0.3 for an early metal's d and 0.7 for a metal's p."}, "notes": ["Our DFT code projects the states on free atoms' orbitals, made orthogonal by Löwdin's method, and our own script averages over energy, so counts and shares are approximate.", "A shell's centre is the mean energy of the middle 80% of its filled states, over all its element's atoms, and its marks are the means around their 10% and 90% points. Its count includes its share of the bonds, so a formally empty shell has one too.", "Energies are from the Fermi level, and states are counted down to −12 eV, or −17 for Hg 5d. A shell may have gaps between its marks, so its centre is a mean and needn't be a level. Weight in a distant band can pull a mark far out, and the centre too.", "Densities of states are of both spins, and are converged to about 5%, except beside narrow peaks and in dips. Those at the Fermi level are averaged over about 0.1 eV, so beside a steep edge they take in its tail.", "These states are calculated without spin–orbit coupling, which would split Hg 5d."], "caution": "Some of these results are doubtful; see the notes after them.", "structure": {"cell": {"a": 5.6, "b": 5.911, "c": 7.484}, "sites": [["Na", "4e", 0, 0.25, 0.6108], ["Pd", "4c", 0.25, 0.25, 0.25], ["Hg", "4a", 0, 0, 0]], "relaxed_in": "r²SCAN", "starting_structure": "a calculated one from the Alexandria database"}, "values": {"filled_shells": {"Pd 4d": {"electrons_per_atom": 9.6, "centre_eV": -2.39, "lower_mark_eV": -3.8, "upper_mark_eV": -1.4}, "Hg 5d": {"electrons_per_atom": 9.9, "centre_eV": -7.67, "lower_mark_eV": -8.3, "upper_mark_eV": -6.9}}, "states_at_the_fermi_level_per_eV_per_atom": 0.26, "mean_states_per_eV_per_atom_in_ranges_from_the_fermi_level": {"−1.5 to 0 eV": 0.44, "−0.3 to 0 eV": 0.26, "0 to 0.3 eV": 0.27, "0 to 1.5 eV": 0.33}, "shares_at_the_fermi_level_percent": {"Pd 4d": 21, "Hg 5d": 2, "the rest": 77}, "states_at_the_fermi_level_per_eV_per_atom_of_its_element": {"Pd 4d": 0.17, "Hg 5d": 0.016}}, "ground_state": {"method": "r²SCAN", "program": "our DFT code", "energy_above_hull_meV_per_atom": 0, "magnetic_order": "none"}, "notes_on_the_results": {"notes": ["Within 1.5 eV of the Fermi level the density of states, per eV and atom and averaged over about 0.1 eV, is highest (1.01) at the lower end of that range. Within 1.5 eV of the Fermi level it is lowest (0.25) at −0.10 eV.", "The rest of the states lies in shells that aren't named, such as most elements' outer s, or in no orbital, as between the atoms. At the Fermi level it is so large that the named shells are a poor description. Most metals' empty p shells aren't projected on, so their neighbours' counts and shares take in part of that weight."]}, "run_times": {"this_property": ["Our DFT code, r²SCAN single point with density of states (6 atoms, 9×9×9 k-mesh, 16×16×16 k-mesh for the density of states): 21 s on 16 vCPUs (Intel Xeon)."]}}